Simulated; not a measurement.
{"formula": "Ba2Cu2ZrSe5", "space_group": "C2/m", "property": "effective masses", "method": {"name": "r²SCAN+rVV10 without spin–orbit coupling or phonons, as the bare bands' conductivity masses, averaged over each edge's carriers at 300 K", "program": "The DFT code and BoltzTraP2 26.3.1"}, "notes": ["A carrier's mass is the harmonic mean over directions.", "The distance to the next band is the least at one k-point, among the states within 0.1 eV of the edge.", "Coordinates of k are in the reciprocal axes of the conventional cell.", "The remaining notes are on the crystal's structure and ground state.", "r²SCAN+rVV10 puts Cu's and Ag's filled d levels too high, so such a compound's gap is typically 0.6 to 1.1 eV too narrow, and can close."], "caution": "Some of these results are doubtful; see the notes after them.", "structure": {"cell": {"a": 14.056, "b": 4.104, "c": 9.487, "beta": 115.69}, "sites": [["Ba", "4i", 0.1762, 0, 0.7016], ["Cu", "4i", 0.4505, 0, 0.7167], ["Zr", "2a", 0, 0, 0], ["Se", "2d", 0, 0.5, 0.5], ["Se", "4i", 0.1459, 0, 0.3031], ["Se", "4i", 0.3852, 0, 0.0521]], "relaxed_in": "r²SCAN+rVV10", "starting_structure": "a calculated one, made by putting other elements into a structure from the Materials Project or the Crystallography Open Database and relaxing it with the learned potential PET-OMat"}, "values": {"electron_mass_mₑ": 0.48, "electron_masses_by_direction_mₑ": {"along b": 0.26, "at 15° from [10−1]": 0.49, "at 9° from [101]": 3.4}, "electron_density_of_states_mass_mₑ": 0.66, "effective_density_of_conduction_states_at_300_K_per_cm3": 1.4e+19, "conduction_bottom_at": "zone-boundary point k = (1, 0, 0)", "distance_to_the_next_conduction_band_eV": 1.22, "hole_mass_mₑ": 0.66, "hole_masses_by_direction_mₑ": {"along b": 0.38, "at 9° from c": 0.96, "at 9° from the normal to the bc plane": 1.1}, "hole_density_of_states_mass_mₑ": 0.7, "effective_density_of_valence_states_at_300_K_per_cm3": 1.5e+19, "valence_top_at": "Γ", "distance_to_the_next_valence_band_eV": 0.03}, "ground_state": {"method": "r²SCAN+rVV10", "program": "dft", "energy_above_hull_meV_per_atom": 0, "magnetic_order": "none"}, "notes_on_the_results": {"notes": ["The gap of these bands, 0.13 eV, is well under HSE06's with spin–orbit coupling, 0.54, so a light band's mass is probably too light."], "on_the_method": {"known_error": "These bands' gap is far from HSE06's, which our tests don't cover, and a light band's mass can then be off by a factor of two or more."}}, "run_times": {"this_property": ["r²SCAN+rVV10 single point with band energies, 6 runs (10 atoms, 108 k-points): from 8 s (bands at 69 k-points) to 18 s (bands at 256 k-points) on 16 vCPUs (AMD EPYC), summing to 76 s.", "BoltzTraP2, band interpolation and Boltzmann transport (10 atoms, 4 bands, 608 irreducible k-points): 33 s on 4 vCPUs (AMD EPYC).", "Together these used 22 vCPU-minutes."]}}